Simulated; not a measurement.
{"formula": "CaLa2Co2", "space_group": "Cmmm", "property": "magnetic moments under pressure", "method": {"name": "r²SCAN, from cells of slightly less and more volume with the shape and atoms relaxed, at 0 K", "program": "dft", "known_error": "In our tests of r²SCAN on three strongly magnetic metals, the net moment's fall with pressure was within 12% of the measured one in two of them, but three times too small in YFe₂, and in 29 crystals whose d ln m/d ln V was 1 or more, another meta-GGA found no magnetic order in half, and typically differed by a factor of two in the rest."}, "notes": ["The remaining notes are on the crystal's structure and ground state.", "r²SCAN puts the magnetic metals Cr, Fe and Co too low in energy beside many of their compounds, so one that has been made can seem unstable, most of all where that element is among its competing phases.", "r²SCAN can give a metal moments that are too large, or that the real one lacks, and can choose the wrong order."], "values": {"log_moment_slope_with_log_volume": -0.11, "hydrostatic_bulk_modulus_GPa": 22.6}, "structure": {"cell": {"a": 4.006, "b": 17.764, "c": 4.074}, "sites": [["Ca", "2a", 0, 0, 0], ["La", "4j", 0, 0.343, 0.5], ["Co", "4i", 0, 0.2206, 0]], "relaxed_in": "r²SCAN", "starting_structure": "a calculated one from the Alexandria database"}, "ground_state": {"method": "r²SCAN", "program": "dft", "energy_above_hull_meV_per_atom": 84, "magnetic_order": "antiferromagnetic"}, "notes_on_the_results": {"notes": ["With 2% less and more volume (steps of 0.02 in ln V), and the shape and atoms relaxed, in the same magnetic order, the pressure changes by +0.47 and −0.43 GPa, which is a bulk modulus of 22.6 GPa. Each 1% of volume changes a by 0.09%, b by 0.79% and c by 0.11%.", "The integral of the spin density's size, which is 0.91 μB per atom, changes by +0.11% when squeezed and by −0.33% when stretched, so d ln m/d ln V is −0.11."]}, "run_times": {"this_property": ["r²SCAN relaxation in a fixed cell, 6 runs (10 atoms, 288 k-points, spin-polarised): from 25 s (4 steps) to 59 s (3 steps) on 16 vCPUs, summing to 3.8 min."]}}